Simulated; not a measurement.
{"step": "CCHCC* → CCHC* + C*", "face": "Ir(211)", "about": "Part of a network of reactions for the thermal atomic layer deposition of Ir on itself. The slab was cut from the crystal at rev-vdW-DF2's lattice (a = 3.859 Å), and is 8.5 Å thick, with its lowest 50% of atoms held. It has (111) terraces three atoms wide, between (100) steps. In rev-vdW-DF2's tests of this slab with Cl, CO and an adatom, a finer k-mesh than the energies' moved an energy of adsorption by up to 0.008 eV (0.4%), a wider cell (where the site was the same) by 0.009 eV (0.5%), and more held layers by 0.02 eV (1.2%), where the percentages are of those energies' mean size.", "method": "Plane-wave PAW DFT in our DFT code. rev-vdW-DF2 made the structures and vibrations, from starts that learned potentials proposed, and r²SCAN+rVV10, optB88-vdW and RPBE are single points on those structures. optB88-vdW is close kin to rev-vdW-DF2, so their agreement shows little, and RPBE has no dispersion, so it binds large fragments too weakly. A star marks what is adsorbed. Each fragment is alone in its cell on a clean face, where a film that grows is crowded and rough. Energies are electronic, with no zero-point energy unless they say so. The slab is Ir72, with its lowest 36 atoms held, in a cell of 1.09 nm² by 25 Å, with a dipole correction. Its k-mesh is 2×2 shifted for structures and 3×3 shifted for energies, which are extrapolated from a Gaussian smearing of 0.2 eV. Each energy had a search for lower electronic states. rev-vdW-DF2's also tested for a magnet, and the other methods have spin only where it found one. Wavenumbers are with the slab held still, so by the reduced mass the stretch of a bond to one of its atoms is too low, by up to about half where that atom is much the lighter. Reactants and products are each at their lowest found, and apart, from runs that aren't among those timed here. Atoms count as bonded within 1.22 times the sum of their covalent radii plus 0.1 Å, and hollows of different stacking aren't told apart.", "search": "The learned potential PET-MAD began 18 scans and 40 guesses with the bonds half made, and refined the lowest, which it also tried at 24 other places. Another learned potential climbed from 32 copies of the lowest tops. DFT tried 3 of the lowest paths, and a lower one may exist. Moves between sites and conformers are taken to be faster than the step. One calculator jumped between all these structures, which is the likely cause of any warning on its trajectory's energy.", "known_errors": ["Against 15 barriers of small molecules on Ru, Rh, Ir and NiAl, derived from measurements (three are those of functionals that match molecular beams, one of them RPBE), the mean absolute error was 0.41 eV (46% of the mean size) in rev-vdW-DF2, 0.50 (55%) in r²SCAN+rVV10, 0.35 (39%) in optB88-vdW and 0.16 (18%) in RPBE. On average rev-vdW-DF2 put the 7 from the gas 0.56 eV (77%) too low, the 5 splittings on the surface 0.29 eV (31%) too low and the 3 recombinations 0.28 eV (22%) too high. In rev-vdW-DF2, 29 differences between them of over 0.2 eV (0.87 on average) were 58% off, and 86% had the right sign. So rev-vdW-DF2 missed our pass mark (0.2 eV and 25%, with differences under 50% off and 85% right in sign). RPBE met it. Trends between faces are barely tested. No measured case had a halogen, a precursor or a large ligand, or was on Mo or a silicide.", "A random 162 steps were searched again on PET-MAD alone, about three times as hard and from another seed. In rev-vdW-DF2 its top was over 0.1 eV lower (about 14% of a typical barrier) in 24, and that much higher in 11. Only 10 of the lower ones were converged saddles that lead to the products, and those were at most 0.5 eV lower.", "As a test of the program alone, VASP made r²SCAN+rVV10 single points on the same structures for 1099 steps of smaller fragments without spin. Its barriers differed from our DFT code's by a mean 0.004 eV (0.6% of their mean size), and by at most 0.03."], "outcome": "The top is a saddle that was converged on DFT's forces, with a negative curvature along its mode. DFT relaxations from its two sides gave the structures before and after it. Those could stop at 0.05 eV/Å, so either may be a shelf and no true minimum.", "top_above_the_reactants_eV": {"rev-vdW-DF2": 1.52, "r²SCAN+rVV10": 1.54, "optB88-vdW": 1.52, "RPBE": 1.48, "range": "0.06 eV, 4% of their mean size (0.02 eV without RPBE)"}, "reaction_energy_eV": {"rev-vdW-DF2": -0.36, "r²SCAN+rVV10": -0.5, "optB88-vdW": -0.38, "RPBE": -0.4, "range": "0.14 eV, 34% of their mean size (0.14 eV without RPBE)", "signs": "agree"}, "rates": {"about": "By transition-state theory, at kT/h over the highest in free energy of the top and the two sides, with no tunnelling, diffusion or count of equivalent paths. Where two fragments meet, a constant is per site, and is to be multiplied by both coverages. The adsorbate's atoms vibrate harmonically on a rigid slab, with imaginary modes and those under 50 cm⁻¹ raised to that, which understates the entropy of what is loosely bound.", "°C": [200, 300, 400], "forward": {"rev-vdW-DF2_zero_point_change_to_the_top_eV": -0.06, "rev-vdW-DF2_prefactor_over_the_top_at_300_°C_per_s": "6.7e+12", "log10_rate_constant_per_s": {"rev-vdW-DF2": [-2.8, 0.0, 1.9], "r²SCAN+rVV10": [-3.0, -0.2, 1.8], "optB88-vdW": [-2.8, 0.0, 1.9], "RPBE": [-2.4, 0.3, 2.2], "range": [0.6, 0.5, 0.4], "range_without_RPBE": [0.2, 0.2, 0.1]}}, "backward": {"rev-vdW-DF2_zero_point_change_to_the_top_eV": -0.03, "rev-vdW-DF2_prefactor_over_the_top_at_300_°C_per_s": "7.5e+12", "log10_rate_constant_per_s": {"rev-vdW-DF2": [-6.8, -3.3, -0.9], "r²SCAN+rVV10": [-8.5, -4.8, -2.1], "optB88-vdW": [-7.0, -3.5, -1.1], "RPBE": [-6.8, -3.4, -0.9], "range": [1.7, 1.5, 1.2], "range_without_RPBE": [1.7, 1.5, 1.2]}}}, "in_rev-vdW-DF2": {"apart": {"CCHCC*": "C to 2 Ir (×2); C to 1 Ir; C to 3 Ir", "C*": "C to 3 Ir", "CCHC*": "C to 2 Ir; C to 1 Ir; C to 3 Ir"}, "along_the_path": {"before": {"eV_against_the_top_on_the_structures_mesh": -1.49, "parting_C1–C2_Å": 1.41, "bonded": "C to 2 Ir (×2); C to 1 Ir; C to 3 Ir"}, "top": {"eV_against_the_top_on_the_structures_mesh": 0.0, "parting_C1–C2_Å": 2.15, "bonded": "C to 2 Ir; C to 3 Ir (×2); C to 1 Ir"}, "after": {"eV_against_the_top_on_the_structures_mesh": -0.24, "parting_C1–C2_Å": 2.96, "bonded": "C to 2 Ir; C to 3 Ir (×2); C to 1 Ir"}}, "at_the_top": {"bonds_to_the_slab_Å": {"C1–Ir(s)": [1.87, 1.87], "C2–Ir(s)": [2.01, 2.11, 2.2], "C3–Ir(s)": [2.14], "C5–Ir(s)": [1.99, 2.1, 2.14]}, "own_bonds_Å": {"C2–C3": 1.47, "C3–H4": 1.09, "C3–C5": 1.46}, "bader_charge_e": -0.99, "bader_charges_e": {"C1": -0.39, "C2": -0.3, "C3": -0.04, "H4": 0.1, "C5": -0.36}, "work_function_eV": {"clean": 5.53, "with_it": 5.4}, "d_band_centre_of_the_bonded_atoms_when_clean_eV": -2.1, "largest_move_of_a_slab_atom_Å": 0.18, "wavenumbers_cm-1": "391i 270 326 383 458 507 531 609 614 628 840 1044 1092 1189 3061", "structure_Å": "C1 0.00 0.00 1.06; C2 1.37 1.42 0.22; C3 2.22 2.13 1.19; H4 1.80 2.64 2.06; C5 3.62 2.22 0.80; Ir(s) -1.59 0.39 0.14; Ir(s) 0.71 -1.46 0.12; Ir(s) -0.04 2.13 -1.18; Ir(s) 2.08 0.37 -1.34; Ir(s) 2.40 3.13 -0.70; Ir(s) 4.57 1.20 -0.62; Ir(s) 4.86 3.76 0.06"}}, "run_times": ["a search for a fragment's poses with the learned potential PET-MAD (77 atoms): 609 s on 16 vCPUs (Intel Xeon).", "a search for a step's saddles with the learned potential PET-MAD (77 atoms): 478 s on 16 vCPUs (AMD EPYC).", "rev-vdW-DF2 search for a saddle and its ends in our DFT code, with the learned potential PET-MAD choosing the steps, 2 runs (77 atoms): 450 to 978 s each on 16 vCPUs (AMD EPYC, Intel Xeon).", "rev-vdW-DF2 relaxation of a slab in our DFT code (72 atoms): 37 s on 16 vCPUs (AMD EPYC).", "rev-vdW-DF2 single point on a slab in our DFT code, with a search for lower electronic states, 3 runs (72 to 77 atoms): 23 to 373 s each on 16 vCPUs (AMD EPYC).", "r²SCAN+rVV10 single point on a slab in our DFT code, with a search for lower electronic states, 2 runs (72 to 77 atoms): 120 to 158 s each on 16 vCPUs (AMD EPYC).", "optB88-vdW single point on a slab in our DFT code, with a search for lower electronic states, 2 runs (72 to 77 atoms): 48 to 57 s each on 16 vCPUs (AMD EPYC).", "RPBE single point on a slab in our DFT code, with a search for lower electronic states, 2 runs (72 to 77 atoms): 37 to 66 s each on 16 vCPUs (AMD EPYC).", "searches for saddles and their ends with a learned potential, and not DFT (77 atoms): 21 s on one shared H100.", "rev-vdW-DF2 force constants of an adsorbate by finite differences in our DFT code (77 atoms): 566 s on 16 vCPUs (AMD EPYC)."]}